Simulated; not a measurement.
{"formula": "Mg8Ru", "space_group": "I4/mmm", "property": "Mössbauer parameters", "of": {"nucleus": "99Ru"}, "method": {"name": "r²SCAN", "program": "dft", "known_error": "In our tests its isomer shifts missed 11 measured ones by 0.06 mm/s on average, of a range of 1.9."}, "notes": ["The parameters are for atoms at rest. Velocities are for the γ ray of 89.4 keV. The coupling is eQVzz, for the excited level's tabulated quadrupole moment Q of +231 mb (Stone, IAEA, INDC(NDS)-0833, 2021).", "The isomer shift is against Ru metal, from the density at the nucleus by a straight line that is fitted to the measured shifts of 11 sites. Four of those are complex ions, which we calculated in salts of our own choice. We haven't compared this nucleus's calculated couplings with measured ones."], "caution": "The crystal's structure or ground state is in some doubt; see the notes after the results.", "values": {"sites": {"Ru": {"isomer_shift_mm_per_s": -0.57, "quadrupole_coupling_mm_per_s": -0.03, "Vzz_1e21_V_per_m2": -0.36, "asymmetry": 0, "Vzz_axis": "along c"}}}, "structure": {"cell": {"a": 10.185, "c": 3.505}, "sites": [["Mg", "8h", 0.3522, 0.3522, 0], ["Mg", "8i", 0.3293, 0, 0], ["Ru", "2a", 0, 0, 0]], "relaxed_in": "r²SCAN", "starting_structure": "a calculated one from the Alexandria database"}, "ground_state": {"method": "r²SCAN", "program": "dft", "energy_above_hull_meV_per_atom": 47, "magnetic_order": "none"}, "notes_on_the_results": {"notes": ["By Löwdin's projections, Ru's d orbitals hold 8.23 electrons, and dxy + dx²−y² − (dxz + dyz)/2 − dz² is +0.14, with z along the axis of Vzz. These counts move charge from anions to cations, so they compare only between sites with like neighbours, and to about 0.03 electron. A positive imbalance makes Vzz more positive, but uneven p orbitals, which aren't counted, often outweigh it.", "The remaining notes are on the crystal's structure and ground state.", "The crystal's relaxation moved far from the starting structure."]}, "run_times": {"this_property": ["r²SCAN single point with electric field gradients (9 atoms, 2,187 k-points): 12 s on 16 vCPUs (Intel Xeon).", "r²SCAN single point with electric field gradients (9 atoms, 1,029 k-points): 17 s on 4 vCPUs (Intel Xeon).", "r²SCAN single point (9 atoms, 648 k-points): 20 s on 4 vCPUs (Intel Xeon).", "Together these used 5.7 vCPU-minutes."]}}